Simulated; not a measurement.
{"formula": "BaTiIrO6", "space_group": "P312", "property": "electric field gradients and quadrupole couplings", "method": {"name": "r²SCAN", "program": "dft", "known_error": "These runs use the DFT code's usual PAW data, as the ground state did."}, "notes": ["The gradients are for atoms at rest. Vzz is the tensor's principal value of largest size. A coupling is the size of eQVzz/h, for the isotope's tabulated quadrupole moment Q (Stone, IAEA, INDC(NDS)-0833, 2021).", "Spin–orbit coupling is left out, which can move the gradients at and beside Ir. In our tests it moved some heavy elements' by next to nothing, and Bi's in Bi₂Se₃ by over half.", "The gradients are those of the magnetic state, whose order, uneven filling of the orbitals or slight distortion can give a site a gradient or an asymmetry that the structure's symmetry forbids. Where it makes a site's atoms differ, the largest is given. An NQR line leaves out the hyperfine field of that order, which would split it.", "The gradient at Ir depends on how its open d shell is filled, which spin–orbit coupling, left out here, can change. In our tests on four salts of Fe with nearly degenerate d orbitals, the splittings were mostly 1.6 to 3 times too large.", "The remaining notes are on the crystal's structure and ground state.", "With spin–orbit coupling a gap in r²SCAN is usually too narrow, so it needn't be nearer the real one than the gap without.", "The magnetic orders were compared without spin–orbit coupling, which is strong on Ir, and can change which is lowest.", "r²SCAN can choose the wrong magnetic order, or give one to a crystal that really has none."], "caution": "The crystal's structure or ground state is in some doubt; see the notes after the results.", "structure": {"cell": {"a": 5.192, "c": 5.76}, "sites": [["Ba", "1a", 0, 0, 0], ["Ti", "1d", "1/3", "2/3", 0.5], ["Ir", "1f", "2/3", "1/3", 0.5], ["O", "6l", 0.3868, 0.0052, 0.6881]], "relaxed_in": "r²SCAN", "starting_structure": "a calculated one from the Alexandria database"}, "values": {"sites": {"Ba": {"Vzz_1e21_V_per_m2": -11.9, "asymmetry": 0.03, "isotope": "137Ba", "quadrupole_coupling_size_MHz": 67.8, "highest_NQR_line_MHz": 33.9}, "Ti": {"Vzz_1e21_V_per_m2": 0.79, "asymmetry": 0.04, "isotope": "49Ti", "quadrupole_coupling_size_MHz": 4.73, "highest_NQR_line_MHz": 1.01}, "Ir": {"Vzz_1e21_V_per_m2": 1.81, "asymmetry": 0.35, "Vzz_axis": "along c", "isotope": "191Ir", "quadrupole_coupling_size_MHz": 35.6, "highest_NQR_line_MHz": 18.2}, "O": {"Vzz_1e21_V_per_m2": 6.69, "asymmetry": 0.31, "isotope": "17O", "quadrupole_coupling_size_MHz": 4.14, "highest_NQR_line_MHz": 1.22}}}, "ground_state": {"method": "r²SCAN", "program": "dft", "energy_above_hull_meV_per_atom": 35, "magnetic_order": "antiferromagnetic", "kind_of_order_is_decided_in_this_method": null}, "notes_on_the_results": {"notes": ["By Löwdin's projections in the DFT code, Ir's d orbitals hold 6.52 electrons, and dxy + dx²−y² − (dxz + dyz)/2 − dz² is +0.03, with z along the axis of Vzz. These counts move charge from anions to cations, so they compare only between sites with like neighbours, and to about 0.03 electron. A positive imbalance makes Vzz more positive, but uneven p orbitals, which aren't counted, often outweigh it.", "The gradient at Ir is less sure than the known error says.", "The remaining notes are on the crystal's structure and ground state.", "The magnetic order is undecided, since the states that were compared may fill their orbitals differently.", "Without a U, the gap in r²SCAN of a compound with moments on an open d shell can be several times too narrow.", "We don't give a verdict on whether the magnetic order is decided, which is in doubt."]}, "run_times": {"this_property": ["r²SCAN single point with electric field gradients (18 atoms, 150 k-points, spin-polarised): 3.2 min on 4 vCPUs (Intel Xeon).", "r²SCAN single point (18 atoms, 150 k-points, spin-polarised): 28 s on 16 vCPUs (AMD EPYC).", "Together these used 20 vCPU-minutes."]}}